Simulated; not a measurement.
{"formula": "ZnRhPuO6", "space_group": "P-31c", "property": "effective masses", "method": {"name": "r²SCAN without spin–orbit coupling or phonons, as the bare bands' conductivity masses, averaged over each edge's carriers at 300 K", "program": "The DFT code and BoltzTraP2 26.3.1", "known_error": "We have no test on magnets or on bands as narrow as its electrons', whose masses depend strongly on the functional, and whose real carriers often hop as small polarons."}, "notes": ["A carrier's mass is the harmonic mean over directions.", "The distance to the next band is the least at one k-point, among the states within 0.1 eV of the edge.", "The moments are held in their order, which a real crystal may have lost at 300 K. Another order, even of nearly the same energy, can halve or double a heavy mass.", "Values are capped at 50 mₑ. A heavier mass is only rough, and the interpolation's noise can make it far too light.", "In reality an actinide's 5f bands are much changed by spin–orbit coupling and by correlation, which are left out, so the figures for any edge that is made of them are only a rough guide.", "Coordinates of k are in the reciprocal axes of the conventional cell.", "The remaining notes are on the crystal's structure and ground state.", "A partly filled 5f shell has several states in r²SCAN, and a calculation can end in one that is up to 0.1 eV per atom above the lowest, with another gap and another ranking of the magnetic orders.", "r²SCAN puts the filled 5f levels of plutonium too high and the empty ones too low, so the real gap may be much wider than r²SCAN's, as it was by 1.5 to 2 eV in our tests of three dioxides.", "r²SCAN can choose the wrong magnetic order, or give one to a crystal that really has none."], "caution": "Some of these results are doubtful; see the notes after them.", "values": {"electron_mass_mₑ": 6.6, "electron_masses_by_direction_mₑ": {"in the ab plane": 4.4, "along c": "over 50"}, "electron_density_of_states_mass_mₑ": 15, "effective_density_of_conduction_states_at_300_K_per_cm3": 1.4e+21, "conduction_bottom_at": "L", "distance_to_the_next_conduction_band_of_its_spin_eV": 0.05, "hole_mass_mₑ": 2.9, "hole_masses_by_direction_mₑ": {"in the ab plane": 2.1, "along c": 16}, "hole_density_of_states_mass_mₑ": 5.1, "effective_density_of_valence_states_at_300_K_per_cm3": 2.9e+20, "valence_top_at": "near k = (0.34, 0.31, 0.39)", "distance_to_the_next_valence_band_of_its_spin_eV": 0.0}, "structure": {"cell": {"a": 5.1, "c": 9.225}, "sites": [["Zn", "2b", 0, 0, 0], ["Rh", "2c", "1/3", "2/3", 0.25], ["Pu", "2d", "2/3", "1/3", 0.25], ["O", "12i", 0.0031, 0.3399, 0.1294]], "relaxed_in": "r²SCAN", "starting_structure": "a calculated one from the Alexandria database"}, "ground_state": {"method": "r²SCAN", "program": "dft", "energy_above_hull_meV_per_atom": 107, "magnetic_order": "antiferromagnetic", "kind_of_order_is_decided_in_this_method": false}, "notes_on_the_results": {"notes": ["Electrons, whose edge lies at L: 4.39 mₑ in the ab plane and 3800 along c, with a harmonic mean of 6.59. Their density-of-states mass, with all bands and valleys, is 14.8 mₑ. At the edge's own wavevector, the next band of its spin lies 0.28 eV higher. Among the states within 0.1 eV of the edge, that vertical distance falls to about 0.05 eV.", "The gap of these bands, 0.75 eV, is well under HSE06's, 1.68, so their edges may be other states than the real ones, or have other shapes.", "The remaining notes are on the crystal's structure and ground state.", "The ground state's moments on plutonium are the spins alone, without the orbital moments that spin–orbit coupling brings. The real moments on plutonium, and their order, may be quite different, or they may vanish.", "The magnetic order is undecided, since the lowest states are too close to rank with confidence."]}, "run_times": {"this_property": ["r²SCAN single point with band energies, 5 runs (18 atoms, 256 k-points, spin-polarised): from 45 s (bands at 1 k-point) to 2.7 min (bands at 320 k-points) on 16 vCPUs, summing to 9.7 min.", "BoltzTraP2, band interpolation and Boltzmann transport (18 atoms, 20 bands, 233 irreducible k-points): 11 s on 4 vCPUs (AMD EPYC).", "Together these used 2.6 vCPU-hours."]}}